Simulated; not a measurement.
{"formula": "LuAlO3", "space_group": "Pnma", "property": "Bader charges", "method": {"name": "r²SCAN, with Bader's analysis of the density", "program": "our DFT code", "known_error": "In our tests on over 100 crystals, our DFT code's and VASP's mean charges of an element differed by 0.01 e in the median, and by about 0.3 e at most, in perchlorates, where our DFT code's match a calculation with all the electrons."}, "notes": ["A Bader charge is not an oxidation state: in a salt it's usually smaller, and in an alloy it also counts how the atoms share the space.", "Our own script averages the atoms' charges, and gives any maximum of the density on a bond between two like atoms of a non-metal or metalloid to those atoms.", "The remaining notes are on the crystal's structure and ground state.", "The gap in r²SCAN is typically 20 to 30% too narrow, by our tests."], "caution": "The crystal's structure or ground state is in some doubt; see the notes after the results.", "values": {"mean_charges_e": {"Lu": 2.21, "Al": 2.59, "O": -1.6}, "mean_basin_volumes_Å3": {"Lu": 11.2, "Al": 3.1, "O": 11.8}}, "structure": {"cell": {"a": 5.33, "b": 7.307, "c": 5.094}, "sites": [["Lu", "4c", 0.0632, 0.25, 0.484], ["Al", "4a", 0, 0, 0], ["O", "4c", 0.471, 0.25, 0.5971], ["O", "8d", 0.2008, 0.5503, 0.6992]], "relaxed_in": "r²SCAN", "starting_structure": "a calculated one from the Materials Project"}, "ground_state": {"method": "r²SCAN", "program": "our DFT code", "energy_above_hull_meV_per_atom": 8, "magnetic_order": "none"}, "notes_on_the_results": {"notes": ["The remaining notes are on the crystal's structure and ground state.", "Only estimates put some other structures of this formula higher, so one may still be lower. They rest partly on a stored DFT result in VASP's r²SCAN+rVV10, shifted by a fit to the scale of our DFT code's r²SCAN, and partly on structures that a learned potential relaxed, and DFT didn't."]}, "run_times": {"this_property": ["Our DFT code, r²SCAN single point with Bader charges (20 atoms, 200 k-points): 15 s on 4 vCPUs (AMD EPYC)."]}}